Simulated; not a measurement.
{"formula": "Sr4In5Sn6", "space_group": "Cmc2_1", "property": "relaxed structure and formation energy", "method": {"name": "r²SCAN", "program": "dft", "known_error": "On alloys and other crystals with few anions or none in our tests, it missed measured formation enthalpies by 0.05 eV per atom and volumes by 1.5% on average. Its competing phases and elements may have used any of our builds. Put on one zero, their energies agreed within 0.13 meV per atom in nine of ten, but about one magnetic run in fifty ended in another state."}, "notes": ["The values with spin–orbit coupling rest on a further run, with no atom moved. All the others leave it out.", "The hull is built from a list of measured and predicted phases of these elements, in the same method. Most of those were relaxed by a learned potential and then loosely by DFT, which in a few left the potential's cell as it was.", "The states at the Fermi level are averaged over about 0.1 eV.", "A label such as Sr1 counts that element's sites, in the structure's order.", "The formation energy is relative to fcc Sr (ferromagnetic in r²SCAN, unlike the real metal; the moments lower that metal by about 8 meV per Sr atom), tetragonal In and grey Sn.", "Our list of phases has no other structure of this formula, so none was compared.", "r²SCAN puts grey tin, the reference for Sn, about 0.1 eV per atom too far below white tin, the metal (against the real difference in Mehl et al., arXiv:2010.07168). So a metal's formation energy can be about 0.1 eV too high for each Sn atom, as our fit to measured intermetallics also finds, with a wide scatter. That changes its energy above the hull only where elemental Sn is a competing phase."], "values": {"formation_energy_eV_per_atom": -0.485, "energy_above_hull_meV_per_atom": 24, "cohesive_energy_eV_per_atom": 3.07, "band_gap_eV": 0.0, "states_at_fermi_level_per_eV_per_atom": 0.26, "unenhanced_sommerfeld_coefficient_mJ_per_K2_per_mol_of_atoms": 0.61, "density_g_per_cm3": 5.75, "volume_Å3_per_atom": 31.52, "magnetic_order": "none", "formation_energy_with_spin_orbit_eV_per_atom": -0.488, "band_gap_with_spin_orbit_eV": 0.0, "states_at_fermi_level_with_spin_orbit_per_eV_per_atom": 0.27, "dimensions_of_bonding": 3, "is_polar": true, "nearest_neighbours_Å": {"Sn–Sn": 2.89, "In–Sn": 2.92, "Sr–Sn": 3.33}, "neighbours": {"Sr1": "7 Sn at 3.42 to 3.63 Å and 3 In (2 at 3.66 and 1 at 3.80 Å)", "Sr2": "6 Sn (2 at 3.46, 2 at 3.52 and 2 at 3.56 Å) and 5 In (1 at 3.48, 2 at 3.53 and 2 at 3.54 Å) [2 more Sn at 4.22 to 4.27 Å]", "Sr3": "6 Sn at 3.44 to 3.57 Å and 7 In at 3.90 to 4.15 Å", "Sr4": "6 Sn at 3.33 to 3.46 Å and 5 In (2 at 3.95, 2 at 3.96 and 1 at 3.98 Å)", "In1": "4 Sn (1 at 2.92, 2 at 2.98 and 1 at 2.99 Å), 5 In (1 at 3.30, 2 at 3.56 and 2 at 3.65 Å) and 2 Sr at 3.48 and 3.80 Å", "In2": "4 Sn (1 at 2.98, 1 at 3.08 and 2 at 3.09 Å), 2 In at 3.25 and 3.30 Å and 2 Sr at 3.96 Å", "In3": "4 Sn (2 at 2.94, 1 at 2.95 and 1 at 3.18 Å), 5 Sr (2 at 3.53, 2 at 3.95 and 1 at 4.03 Å) and 2 In at 3.56 Å", "In4": "4 Sn (2 at 2.93, 1 at 2.95 and 1 at 3.11 Å), 2 In at 3.65 Å and 5 Sr (2 at 3.66 and 3 at 3.98 Å)", "In5": "4 Sn (2 at 2.97, 1 at 2.99 and 1 at 3.00 Å), 1 In at 3.25 Å and 4 Sr (2 at 3.54 and 2 at 3.90 Å)", "Sn1": "4 In (2 at 2.97 and 2 at 3.09 Å) and 3 Sr (1 at 3.33, 1 at 3.42 and 1 at 3.57 Å) [1 more Sr at 4.27 Å]", "Sn2 and Sn3": "4 In at 2.92 to 3.08 Å and 3 Sr at 3.42 to 3.47 Å", "Sn4": "1 Sn at 2.89 Å, 1 In at 2.95 Å (Sn–Sn–In 108°) and 6 Sr (2 at 3.43, 2 at 3.49 and 2 at 3.56 Å)", "Sn5": "5 In at 2.98 to 3.18 Å and 4 Sr (2 at 3.52 and 2 at 3.62 Å)", "Sn6": "1 Sn at 2.89 Å, 2 In at 2.95 and 2.99 Å and 6 Sr (2 at 3.46, 2 at 3.53 and 2 at 3.63 Å)"}, "lowest_mixture_of_other_formulas": [{"formula": "SrInSn", "space_group": "P6_3/mmc", "share_of_atoms": 0.733, "formation_energy_eV_per_atom": -0.633, "structure_is_by_analogy": true}, {"formula": "Sn", "share_of_atoms": 0.156}, {"formula": "SrIn4", "space_group": "I4/mmm", "share_of_atoms": 0.111, "formation_energy_eV_per_atom": -0.407, "structure_is_from": "the Materials Project"}], "energy_above_that_mixture_meV_per_atom": 24}, "structure": {"cell": {"a": 4.848, "b": 21.815, "c": 17.885}, "sites": [["Sr", "4a", 0, 0.0142, 0], ["Sr", "4a", 0, 0.0385, 0.2706], ["Sr", "4a", 0, 0.1607, 0.806], ["Sr", "4a", 0, 0.1803, 0.4499], ["In", "4a", 0, 0.1507, 0.1323], ["In", "4a", 0, 0.3017, 0.1236], ["In", "4a", 0, 0.3442, 0.7783], ["In", "4a", 0, 0.3609, 0.4806], ["In", "4a", 0, 0.4409, 0.1888], ["Sn", "4a", 0, 0.1106, 0.6157], ["Sn", "4a", 0, 0.2141, 0.9885], ["Sn", "4a", 0, 0.2318, 0.2668], ["Sn", "4a", 0, 0.4259, 0.91], ["Sn", "4a", 0, 0.4291, 0.6335], ["Sn", "4a", 0, 0.4493, 0.3558]], "relaxed_in": "r²SCAN", "before_relaxation": {"source": "a calculated one from the Alexandria database", "space_group": "Cmc2_1", "cell": {"a": 4.882, "b": 22.054, "c": 17.768}, "sites": [["Sr", "4a", 0, 0.0178, 0], ["Sr", "4a", 0, 0.0429, 0.2735], ["Sr", "4a", 0, 0.1553, 0.8048], ["Sr", "4a", 0, 0.1818, 0.4508], ["In", "4a", 0, 0.1549, 0.1342], ["In", "4a", 0, 0.3056, 0.1213], ["In", "4a", 0, 0.3397, 0.7831], ["In", "4a", 0, 0.3605, 0.479], ["In", "4a", 0, 0.4443, 0.1887], ["Sn", "4a", 0, 0.1063, 0.6132], ["Sn", "4a", 0, 0.2144, 0.9854], ["Sn", "4a", 0, 0.2375, 0.2696], ["Sn", "4a", 0, 0.4233, 0.9176], ["Sn", "4a", 0, 0.4262, 0.6352], ["Sn", "4a", 0, 0.4531, 0.3569]]}}, "notes_on_the_results": {"notes": ["DFT reaches this structure both by itself and after a learned potential has taken the relaxation's first steps. No distortion of lower symmetry was looked for, except any that an order of spins or orbitals brings, so the crystal may be unstable against one.", "No moments survive from a start with parallel spins."]}, "run_times": {"relaxation_and_ground_state": ["The learned potential PET-MAD, first guess at the structure, which DFT may not use (30 atoms): 13 s on 4 vCPUs (Intel Xeon).", "r²SCAN single point, 2 runs (30 atoms, spin-polarised): 91 s (12 k-points) and 97 s (10 k-points) on 4 vCPUs (Intel Xeon).", "r²SCAN single point, 3 runs (30 atoms): from 36 s (40 k-points, light settings) to 87 s (120 k-points) on 16 vCPUs (Intel Xeon), summing to 3.0 min.", "r²SCAN relaxation, 2 runs (30 atoms): 47 s (20 k-points, 5 steps) and 2.2 min (81 k-points, 6 steps) on 16 vCPUs (Intel Xeon).", "r²SCAN single point with band energies (30 atoms, 81 k-points, bands at 69 k-points): 1.8 min on 16 vCPUs (Intel Xeon).", "r²SCAN single point with density of states (30 atoms, 20 k-points, 160-point k-mesh for the density of states): 1.7 min on 16 vCPUs (Intel Xeon).", "r²SCAN+SOC single point with density of states (30 atoms, 20 k-points, 160-point k-mesh for the density of states): 5.9 min on 16 vCPUs (Intel Xeon).", "Together these used 4.3 vCPU-hours."]}}